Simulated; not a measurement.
{"formula": "BaVMo2O8", "space_group": "P-3m1", "property": "band gap and magnetic moments under pressure", "method": {"name": "r²SCAN+U (U = 1 eV on V and 2.7 eV on Mo), from cells of slightly less and more volume with the shape and atoms relaxed, at 0 K", "program": "dft", "known_error": "In our tests of r²SCAN on nine mostly stiff crystals without moments, the gap's dE/d ln V was on average 1.0 eV from the measured one and its dE/dP 7 meV per GPa, though a soft crystal's error per GPa can be many times that, and those tests say nothing of a magnet's slopes."}, "notes": ["The remaining notes are on the crystal's structure and ground state.", "In our tests on oxides, the gap in r²SCAN with a U missed measured ones by 0.5 eV on average, and was about as often too wide as too narrow.", "r²SCAN+U can choose the wrong magnetic order, or give one to a crystal that really has none."], "caution": "The crystal's structure or ground state is in some doubt; see the notes after the results.", "values": {"gap_slope_with_pressure_meV_per_GPa": -42.7, "gap_slope_with_log_volume_eV": 2.6, "least_direct_gap_slope_with_log_volume_eV": 2.6, "log_moment_slope_with_log_volume": -0.12, "hydrostatic_bulk_modulus_GPa": 60.9}, "structure": {"cell": {"a": 5.741, "c": 7.104}, "sites": [["Ba", "1a", 0, 0, 0], ["V", "1b", 0, 0, 0.5], ["Mo", "2d", "1/3", "2/3", 0.2471], ["O", "2d", "1/3", "2/3", 0], ["O", "6i", 0.1626, 0.8374, 0.3218]], "relaxed_in": "r²SCAN+U (U = 1 eV on V and 2.7 eV on Mo)", "starting_structure": "a calculated one from the Alexandria database"}, "ground_state": {"method": "r²SCAN+U", "program": "dft", "energy_above_hull_meV_per_atom": 93, "band_gap_eV": 1.12, "magnetic_order": "ferromagnetic", "kind_of_order_is_decided_in_this_method": false}, "notes_on_the_results": {"notes": ["With 2% less and more volume (steps of 0.02 in ln V), and the shape and atoms relaxed, in the same magnetic order, the pressure changes by +1.28 and −1.16 GPa, which is a bulk modulus of 60.9 GPa. Each 1% of volume changes a by 0.23% and c by 0.53%.", "The r²SCAN+U gap changes by −53 meV when squeezed and by +51 meV when stretched, so dE/d ln V is 2.60 eV and dE/dP is −42.7 meV per GPa.", "The gap stays direct, so the least direct gap has nearly the same slope.", "The integral of the spin density's size, which is 0.28 μB per atom, changes by +0.23% when squeezed and by −0.25% when stretched, so d ln m/d ln V is −0.12. The net moment doesn't change.", "The remaining notes are on the crystal's structure and ground state.", "The magnetic order is undecided, since the lowest states are too close to rank with confidence.", "The gap depends on the order: in r²SCAN+U and on the same k-points, another state, with opposed spins and no net moment, has a gap that is 0.12 eV wider."]}, "run_times": {"this_property": ["r²SCAN+U relaxation in a fixed cell, 5 runs (12 atoms, 243 k-points, spin-polarised): from 9 s (1 step) to 19 s (5 steps) on 16 vCPUs (AMD EPYC), summing to 70 s.", "r²SCAN+U single point with band energies, 3 runs (12 atoms, 243 k-points, bands at 36 k-points, spin-polarised): 11 to 13 s each on 16 vCPUs, summing to 36 s.", "Together these used 28 vCPU-minutes."]}}